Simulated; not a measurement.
{"title": "Diffusion of La through HfC, by Hf vacancies", "series": ["Guests in HfC, on the Hf site", "La in conducting carbides, on a metal's site"], "method": "Plane-wave PAW DFT in our DFT code, in a neutral periodic cell of the ideal crystal, of fixed size, at 0 K, with no zero-point energy or spin–orbit coupling. The learned potentials PET-MAD-S 1.6 and PET-OMat-S 1.0 proposed starting structures, and give none of the values. r²SCAN relaxed them with quicker settings: a 2×2×2 k-mesh, a smearing of 0.2 eV, coarser grids, larger cores for a host's late metals, and plane waves that fade out around 390 eV. r²SCAN's energies are single points at those structures, on a 5×5×5 mesh (interpolated from a coarser one) with that cutoff at 390 eV and a search for lower electronic and magnetic states, and are extrapolated from a smearing of 0.1 eV to none. PBEsol, RPBE and optB86b-vdW gave single points on the coarse mesh, with spin only where r²SCAN has moments and with those structures stretched to each one's own lattice, and take r²SCAN's correction for the mesh.", "search": "As the barrier was high, each potential led a search of its own. In the one that is kept, the potential found 72 forms and tried 198 paths between them. Over both, r²SCAN made 96 relaxations, screened the saddles that could matter by single points, and made 83 climbing-image elastic bands, from bent starts. No saddle's vibrations were calculated. The search allows one vacancy, within 6.0 Å of the guest, and at most one host atom on a wrong site, so it leaves out clusters of vacancies. This is diffusion through the perfect lattice, while in a real film grain boundaries are often much faster.", "definitions": "The migration barrier is the highest saddle of the lowest path found on which the guest can travel without end, over the defect's lowest form. The pair has to travel as a whole, so the vacancy must also get round the guest, or leave it and come back. A binding energy is positive where the two attract. The activation energies are the highest saddle over the lone guest on its site, with and without the cost of making the vacancy, and hold at low temperature while few guests are paired. But where a vacancy costs less than the binding energy, most guests on these sites are paired in equilibrium, so the one with equilibrium vacancies counts from the pair, and equals the migration barrier. Clusters aren't allowed for. A guest that prefers another sort of site has to pay that difference too. A removed host atom goes to a reservoir at either of two limits. Each is where the host meets that pure element (hexagonal close-packed Hf; diamond) or, if that comes first, where the other element's vacancies cost nothing. Each method has its own limits, which are named as in r²SCAN. These are outer bounds, which ignore antisites, the host's other compounds and any that the guest would form. A relaxation volume is by how much the defect would swell a free crystal, and directions are on the conventional cell's three axes.", "known_errors": "Against measurements, the main method's activation energies with equilibrium vacancies, taken at a pure element's chemical potential or midway between the two and not at these records' narrower limits, were 51% off on average (2.25 eV, and at worst 101% too high, for Mo in MoSi₂) for 10 cases in TiC, ZrC, NbC, NiAl, MoSi₂, TiSi₂, CoSi₂ and TiN, and 9 were too high. That misses our mark for the values. The other functionals erred alike. The cell's size and the search's limits explain a part. The rest, which wasn't tested, is probably that real samples are off stoichiometry, and diffuse by clusters of defects or along boundaries. So diffusion in a real film may be many decades faster. The barrier wasn't checked apart from the other terms. In tests, a final mesh 1.6 times as dense moved 9 barriers by 0.01 eV on average (0.4% of their size, and 0.03 eV at most), and 21 vacancies' formation energies by 0.03 eV on average (1.4% of their size, and 0.13 eV at most). Cells of twice the size moved 14 barriers by 0.09 eV on average (3.0% of their size, and 0.39 eV at most), and 12 vacancies' formation energies by 0.07 eV on average (2.3% of their size, and 0.29 eV at most). VASP in our DFT code's place moved 7 barriers by 0.01 eV on average (0.3% of their size, and 0.02 eV at most), and 4 vacancies' formation energies by 0.01 eV on average (0.3% of their size, and 0.02 eV at most). The search can miss a lower path or form. Of 53 routes that a test searched again, twice as hard and with other potentials, 4 ended with a saddle or a resting form over 0.1 eV lower, and 2 with one that much higher, by up to 23% of the barrier. Binding energies are less sure in proportion. The denser mesh moved 7 of them by 0.03 eV on average (9% of their size, and 0.06 eV at most), and the larger cells moved 10 by 0.04 eV (10%, and 0.14 eV at most).", "doubts": ["Some of these results are doubtful; see the notes after them."], "host": {"name": "HfC", "structure": "rock salt", "space_group": "Fm-3m (225)", "r²SCAN lattice constants, Å": [4.641, 4.641, 4.641], "r²SCAN bulk modulus, GPa": 245, "supercell": "128 sites, at least 13.13 Å from their images", "formation energy, eV per atom": {"r²SCAN": -1.14, "PBEsol": -1.0, "RPBE": -0.97, "optB86b-vdW": -1.05}, "r²SCAN mean Bader charges, e": {"Hf": 2.07, "C": -2.07}, "r²SCAN chemical potentials, in eV from the pure elements'": {"Hf-rich (where C vacancies cost nothing)": {"Hf": -0.84, "C": -1.44}, "C-rich": {"Hf": -2.28, "C": 0.0}}}, "values": {"migration barrier, eV": {"r²SCAN": 4.83, "PBEsol": 5.04, "RPBE": 4.59, "optB86b-vdW": 4.77}, "vacancy's formation energy, eV": {"against pure Hf": {"r²SCAN": 9.13, "PBEsol": 9.01, "RPBE": 8.19, "optB86b-vdW": 9.04}, "Hf-rich (where C vacancies cost nothing)": {"r²SCAN": 8.29, "RPBE": 7.36, "optB86b-vdW": 8.36}, "C-rich": {"r²SCAN": 6.85, "RPBE": 6.24, "optB86b-vdW": 6.94}}, "activation energy with equilibrium vacancies, eV": {"Hf-rich (where C vacancies cost nothing)": {"r²SCAN": 10.8, "PBEsol": 10.36, "RPBE": 9.74, "optB86b-vdW": 10.73}, "C-rich": {"r²SCAN": 9.36, "PBEsol": 9.14, "RPBE": 8.62, "optB86b-vdW": 9.31}}, "the lone vacancy": "It rebuilds itself, which gains 0.72 eV in r²SCAN with the quicker settings. Empty or shared sites: Hf, C. An atom of C lies off the sites, 1.35 Å from an atom of C.", "binding energy of the lowest pair, eV": {"r²SCAN": 2.32}, "activation energy at a fixed concentration of vacancies, eV": {"r²SCAN": 2.51}, "the path's highest hop that moves the guest": {"in which": "the guest moves 2.53 Å and an atom of C moves 2.13 Å", "its top over the lowest pair, eV": {"r²SCAN": 4.56, "PBEsol": 5.04, "RPBE": 4.59, "optB86b-vdW": 4.67}}, "directions": "That barrier is for travel in all three dimensions."}, "rates": {"about": "Each is log₁₀ of a rate in s⁻¹, as ν exp(−E/kT) with that functional's energy. ν is 4.1 THz, the frequency in a sine-shaped well of the limiting hop's r²SCAN height, length and mass. That leaves out the entropy and the number of equivalent hops, which can add two or more decades, and an error of 0.1 eV is 0.75 decades at 400 °C.", "one pair's passages over the highest saddle": {"100 °C": {"r²SCAN": -52.6, "PBEsol": -55.5, "RPBE": -49.4, "optB86b-vdW": -51.8}, "400 °C": {"r²SCAN": -23.5, "PBEsol": -25.1, "RPBE": -21.8, "optB86b-vdW": -23.1}, "800 °C": {"r²SCAN": -10.1, "PBEsol": -11.1, "RPBE": -8.9, "optB86b-vdW": -9.8}}}, "the lowest form, in r²SCAN": {"form": "The guest is on a site of Hf, 0.43 Å from its centre. Empty or shared sites: C (2.0 Å from the guest), C (2.0 Å from the guest), Hf (2.8 Å from the guest). An atom of C (3.5 Å from the guest) lies off the sites, 1.48 Å from an atom of C. An atom of C (3.5 Å from the guest) lies off the sites, 1.48 Å from an atom of C.", "guest's nearest atoms' distances, Å": {"C": [2.48, 2.48, 2.66, 2.66], "Hf": [3.22, 3.22]}, "guest's Bader charge, e": 1.37, "guest's Bader volume, Å³": 20.3, "guest's moment, μB": 0.0, "relaxation volume, Å³": 4.7, "atoms around the guest (x y z from it, Å)": "C -0.28 0.29 -2.45; C -0.29 0.28 2.45; C -0.27 2.64 0.00; C -2.64 0.27 0.00; Hf -0.33 -2.03 -2.47; Hf 2.03 0.33 2.47; Hf 2.05 0.34 -2.48; Hf -0.34 -2.05 2.48; C 2.05 -1.91 -1.87; C 1.91 -2.05 1.87; Hf -2.74 -2.02 0.00; Hf 2.02 2.74 0.00; C 2.76 -2.02 -0.58; C 2.03 -2.76 0.58"}, "the highest saddle, in r²SCAN": {"on a hop in which": "an atom of C moves 1.85 Å and an atom of Hf moves 1.56 Å", "guest's nearest atoms' distances, Å": {"C": [2.45, 2.48, 2.49, 2.54, 2.55], "Hf": [3.02]}, "guest's Bader charge, e": 1.4, "guest's Bader volume, Å³": 18.5, "guest's moment, μB": 0.0, "relaxation volume, Å³": 15.5}, "path": {"about": "Energies here are r²SCAN's with the quicker settings, over form A, which is the lowest with the final ones. These hops can be repeated without end, and each round advances the guest by 1.64 Å along [0 1 -1] on average.", "forms": {"A": {"energy, eV": 0.0, "form": "The guest is on a site of Hf, 0.43 Å from its centre. Empty or shared sites: C (2.0 Å from the guest), C (2.0 Å from the guest), Hf (2.8 Å from the guest). An atom of C (3.5 Å from the guest) lies off the sites, 1.48 Å from an atom of C. An atom of C (3.5 Å from the guest) lies off the sites, 1.48 Å from an atom of C."}, "B": {"energy, eV": 0.19, "form": "The guest is on a site of Hf, 0.37 Å from its centre. Empty or shared sites: C (2.1 Å from the guest), C (2.1 Å from the guest), C (3.7 Å from the guest). An atom of C (3.2 Å from the guest) stands on a site of Hf. An atom of C (2.7 Å from the guest) lies off the sites, 1.42 Å from an atom of C. An atom of C (3.2 Å from the guest) lies off the sites, 1.51 Å from an atom of C."}, "C": {"energy, eV": 0.04, "form": "The guest is on a site of Hf, 0.38 Å from its centre. Empty or shared sites: C (2.0 Å from the guest), C (2.1 Å from the guest), Hf (2.9 Å from the guest). An atom of C (2.7 Å from the guest) lies off the sites, 1.41 Å from an atom of C. An atom of C (3.3 Å from the guest) lies off the sites, 1.38 Å from an atom of C."}, "D": {"energy, eV": 0.15, "form": "The guest is on a site of Hf, 0.38 Å from its centre. Empty or shared sites: C (2.0 Å from the guest), Hf (3.0 Å from the guest). An atom of C (3.3 Å from the guest) lies off the sites, 1.34 Å from an atom of C."}, "E": {"energy, eV": 3.18, "form": "The guest is on a site of Hf, 0.36 Å from its centre. Empty or shared sites: C (2.0 Å from the guest), Hf (3.0 Å from the guest), C (3.8 Å from the guest). An atom of C (3.1 Å from the guest) lies off the sites, 1.43 Å from an atom of C. An atom of C (3.3 Å from the guest) lies off the sites, 1.34 Å from an atom of C."}, "F": {"energy, eV": 3.47, "form": "The guest is on a site of Hf, 0.24 Å from its centre. Empty or shared sites: C (2.1 Å from the guest), Hf (3.1 Å from the guest), C (3.8 Å from the guest). An atom of C (3.5 Å from the guest) lies off the sites, 1.33 Å from an atom of C. An atom of C (3.6 Å from the guest) lies off the sites, 1.49 Å from an atom of C."}, "G": {"energy, eV": 3.16, "form": "The guest is on a site of Hf, 0.41 Å from its centre. Empty or shared sites: C (2.0 Å from the guest), C (2.1 Å from the guest), Hf (2.9 Å from the guest), C (3.7 Å from the guest). An atom of C (3.0 Å from the guest) lies off the sites, 1.32 Å from an atom of C. An atom of C (3.6 Å from the guest) lies off the sites, 1.32 Å from an atom of C. An atom of C (3.7 Å from the guest) lies off the sites, 1.5 Å from an atom of C."}, "H": {"energy, eV": 4.77, "form": "The guest is on a site of Hf, 0.11 Å from its centre. Empty or shared sites: C (2.3 Å from the guest), C (2.3 Å from the guest), C (2.3 Å from the guest), Hf (3.2 Å from the guest), Hf (3.2 Å from the guest), C (3.9 Å from the guest). An atom of C (2.5 Å from the guest) lies off the sites, 1.4 Å from an atom of C. An atom of C (2.5 Å from the guest) lies off the sites, 1.4 Å from an atom of C. An atom of Hf (3.0 Å from the guest) lies off the sites, 2.28 Å from an atom of C. An atom of C (3.8 Å from the guest) lies off the sites, 1.4 Å from an atom of C. An atom of C (3.8 Å from the guest) lies off the sites, 1.4 Å from an atom of C."}, "I": {"energy, eV": 0.51, "form": "The guest is on a site of Hf, 0.44 Å from its centre. Empty or shared sites: C (1.9 Å from the guest), Hf (2.9 Å from the guest). An atom of C (3.1 Å from the guest) lies off the sites, 1.51 Å from an atom of C."}, "J": {"energy, eV": 0.77, "form": "The guest is on a site of Hf, 0.41 Å from its centre. Empty or shared sites: C (1.9 Å from the guest), Hf (2.9 Å from the guest). An atom of C (3.7 Å from the guest) lies off the sites, 1.35 Å from an atom of C."}, "K": {"energy, eV": 0.85, "form": "The guest is on a site of Hf, 0.43 Å from its centre. Empty or shared sites: C (1.9 Å from the guest), Hf (2.9 Å from the guest). An atom of C (3.8 Å from the guest) lies off the sites, 1.52 Å from an atom of C."}, "L": {"energy, eV": 0.57, "form": "The guest is on a site of Hf, 0.43 Å from its centre. Empty or shared sites: C (1.9 Å from the guest), Hf (2.9 Å from the guest). An atom of C (3.6 Å from the guest) lies off the sites, 1.35 Å from an atom of C."}, "M": {"energy, eV": 3.43, "form": "The guest is on a site of Hf, 0.41 Å from its centre. Empty or shared sites: C (1.9 Å from the guest), Hf (2.9 Å from the guest). An atom of C (2.6 Å from the guest) lies off the sites, 1.39 Å from an atom of C."}, "N": {"energy, eV": 2.68, "form": "The guest is on a site of Hf, 0.19 Å from its centre. Empty site: Hf (3.1 Å from the guest)."}}, "hops": [{"from": "A", "to": "B", "in which": "an atom of C moves 1.18 Å", "top, eV": 0.52}, {"from": "B", "to": "C", "in which": "an atom of C moves 0.81 Å and an atom of C moves 0.72 Å", "top, eV": 0.55}, {"from": "C", "to": "D", "in which": "an atom of C moves 2.13 Å", "top, eV": 1.32}, {"from": "D", "to": "E", "in which": "an atom of C moves 1.58 Å", "top, eV": 3.54}, {"from": "E", "to": "F", "in which": "an atom of C moves 0.73 Å", "top, eV": 3.63}, {"from": "F", "to": "G", "in which": "an atom of C moves 2.15 Å", "top, eV": 3.6}, {"from": "G", "to": "H", "in which": "an atom of C moves 1.85 Å and an atom of Hf moves 1.56 Å", "top, eV": 4.79}, {"from": "H", "to": "G", "in which": "an atom of C moves 1.85 Å and an atom of Hf moves 1.56 Å", "top, eV": 4.79}, {"from": "G", "to": "F", "in which": "an atom of C moves 2.15 Å", "top, eV": 3.6}, {"from": "F", "to": "E", "in which": "an atom of C moves 0.73 Å", "top, eV": 3.63}, {"from": "E", "to": "D", "in which": "an atom of C moves 1.58 Å", "top, eV": 3.54}, {"from": "D", "to": "I", "in which": "an atom of C moves 0.67 Å and an atom of C moves 0.65 Å", "top, eV": 0.67}, {"from": "I", "to": "J", "in which": "an atom of C moves 0.78 Å", "top, eV": 0.99}, {"from": "J", "to": "K", "in which": "an atom of C moves 0.72 Å", "top, eV": 1.09}, {"from": "K", "to": "L", "in which": "an atom of C moves 0.8 Å", "top, eV": 1.1}, {"from": "L", "to": "M", "in which": "the guest moves 2.53 Å and an atom of C moves 2.13 Å", "top, eV": 4.55}, {"from": "M", "to": "N", "in which": "an atom of C moves 1.82 Å", "top, eV": 4.38}, {"from": "N", "to": "L", "in which": "an atom of C moves 2.63 Å", "top, eV": 4.27}, {"from": "L", "to": "K", "in which": "an atom of C moves 0.8 Å", "top, eV": 1.1}, {"from": "K", "to": "J", "in which": "an atom of C moves 0.72 Å", "top, eV": 1.09}, {"from": "J", "to": "I", "in which": "an atom of C moves 0.78 Å", "top, eV": 0.99}, {"from": "I", "to": "D", "in which": "an atom of C moves 0.67 Å and an atom of C moves 0.65 Å", "top, eV": 0.67}, {"from": "D", "to": "C", "in which": "an atom of C moves 2.13 Å", "top, eV": 1.32}, {"from": "C", "to": "B", "in which": "an atom of C moves 0.81 Å and an atom of C moves 0.72 Å", "top, eV": 0.55}, {"from": "B", "to": "A", "in which": "an atom of C moves 1.18 Å", "top, eV": 0.52}]}, "notes_on_the_results": {"doubts": ["A host atom's hop limits the path, and atoms can take wrong sites well under its top. Cycles with two host atoms on wrong sites weren't tried, so the barrier is an upper bound.", "The search stopped with hops still untried that might give a lower path."]}, "run_times": ["r²SCAN relaxation of the perfect supercell, in our DFT code (128 atoms): 133 s on 16 vCPUs (AMD EPYC).", "r²SCAN single points at the full cutoff, on the fine mesh with a search for lower electronic states, and on the coarse mesh, in our DFT code, 2 runs (127 to 128 atoms): 669 to 695 s each on 32 vCPUs (AMD EPYC).", "single points in PBEsol, RPBE, optB86b-vdW, in our DFT code, 2 runs (127 to 128 atoms): 291 to 339 s each on 8 vCPUs (AMD EPYC, Intel Xeon).", "relaxations of a reference crystal or molecule in each functional, in our DFT code, 8 runs (2 to 8 atoms): 4 to 21 s each on 8 vCPUs (AMD EPYC).", "a search for forms and paths with the learned potential PET-OMat-S 1.0, which only proposes structures (127 atoms): 3,434 s on 8 vCPUs (AMD EPYC).", "a stretch of the search for the lowest path, which is many r²SCAN relaxations and elastic bands, in our DFT code, 2 runs (127 atoms): 1,061 to 1,945 s each on one H100.", "a search for forms and paths with the learned potential PET-MAD-S 1.6, which only proposes structures (127 atoms): 9,137 s on 8 vCPUs (AMD EPYC).", "r²SCAN single points at the full cutoff, on the fine mesh with a search for lower electronic states, and on the coarse mesh, in our DFT code, 5 runs (127 to 128 atoms): 38 to 77 s each on one H100.", "single points in PBEsol, RPBE, optB86b-vdW, in our DFT code, 2 runs (127 to 128 atoms): 12 to 29 s each on one H100.", "a search for single sites' forms with the learned potential PET-OMat-S 1.0, which only proposes structures, 2 runs (127 to 128 atoms): 59 to 692 s each on 4 vCPUs (AMD EPYC, Intel Xeon).", "r²SCAN relaxations of one site, in our DFT code, 2 runs (127 to 128 atoms): 158 to 1,408 s each on 8 vCPUs (AMD EPYC, AMD EPYC 9755)."]}